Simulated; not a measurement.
{"formula": "BiSI", "space_group": "Pnma", "property": "relaxed structure and ground state", "method": {"name": "PBEsol", "program": "VASP 6.6.1", "in_general": "The crystal is relaxed with density functional theory in VASP, a plane-wave PAW code, using PBEsol, a GGA functional, with spin. DFT starts from a learned potential's guess (PET-MAD or PET-OMat) where that lies near the starting structure, and from the starting structure too where the guess goes far. A few collinear magnetic orders are tried wherever a moment survives, and the relaxation keeps the starting symmetry unless such an order lowers it. All this is at 0 K, for perfectly ordered crystals, without zero-point energy, spin–orbit coupling, a Hubbard U or long-range dispersion forces. VASP gives the energies, forces and stresses, and our own optimiser moves the atoms and the cell, with the stress corrected for the finite cutoff.", "caveats": ["Spin–orbit coupling, which is left out, may narrow or close this gap. In our tests on 266 insulators with bismuth, pooled over methods from PBE and r²SCAN to hybrids and G₀W₀, it took 0.45 eV off the gap in the median, and up to 1.7."]}, "values": {"volume_Å3_per_atom": 30.0, "density_g_per_cm3": 6.79, "formation_energy_eV_per_atom": -0.422, "band_gap_eV": 1.65, "least_direct_gap_eV": 1.68, "magnetic_order": "none"}, "structure": {"cell": {"a": 8.455, "b": 4.126, "c": 10.318}, "sites": [["Bi", "4c", 0.1323, 0.25, 0.124], ["S", "4c", 0.3375, 0.25, 0.4516], ["I", "4c", 0.515, 0.25, 0.8285]], "relaxed_in": "PBEsol", "starting_structure": "a measured one from the Crystallography Open Database", "before_relaxation": {"space_group": "Pnma", "cell": {"a": 8.46, "b": 4.14, "c": 10.15}, "sites": [["Bi", "4c", 0.13, 0.25, 0.127], ["S", "4c", 0.325, 0.25, 0.46], ["I", "4c", 0.48, 0.25, 0.82]]}}, "measured": ["Measured at an unlisted temperature: a = 8.460 Å, b = 4.140 Å and c = 10.150 Å (Dönges, Zeitschrift für anorganische und allgemeine Chemie 263, 112, 1950; COD 1535800). The relaxed volume is 1.2% larger. In the measured cell, the relaxed fractional coordinates put every atom within 0.31 Å of its measured place."], "notes_on_the_results": {"notes": ["Relaxed BiSI: space group Pnma, 12 atoms in the primitive cell, 30.00 Å³ per atom, 6.79 g/cm³", "Neighbours: Bi has 3 S (1 at 2.61 and 2 at 2.74 Å) and 4 I (2 at 3.20 and 2 at 3.66 Å). S has 3 Bi (1 at 2.61 and 2 at 2.74 Å). I has 4 Bi (2 at 3.20 and 2 at 3.66 Å, the nearest two 80° apart). The shortest Bi–Bi distance is 3.98 Å.", "The strongest bonds, judged by their lengths, form chains, and the shortest contact between those is S–I at 3.55 Å.", "DFT ends in this structure both from the starting structure and from a learned potential's guess.", "Formation energy: −0.422 eV per atom, from rhombohedral Bi (space group R-3m), orthorhombic S₈ (space group Fddd) and solid I₂ (space group Cmce).", "Magnetism: no moments survive from a start with parallel spins.", "Band gap (PBEsol): 1.65 eV, indirect, from a point near k = (0, 0, 0.42) to a point near k = (0.25, 0, 0.4). At their nearest, the two edges' k-points lie 0.19 Å⁻¹ apart. The least direct gap is 1.68 eV, at a point near k = (0.21, 0, 0.38). Spin–orbit coupling, which is left out, may narrow or close this gap. In our tests on 266 insulators with bismuth, pooled over methods from PBE and r²SCAN to hybrids and G₀W₀, it took 0.45 eV off the gap in the median, and up to 1.7. Here k is in the reciprocal axes of the conventional cell."]}, "run_times": {"this_calculation": ["VASP, PBEsol single point, 2 runs (12 atoms, 16 k-points, spin-polarised, light settings): 33 to 44 s each on 16 vCPUs.", "The learned potential PET-OMat, finite-difference Hessian to precondition DFT's relaxation, 3 runs (12 atoms): 7 to 8 s each on 4 vCPUs (Intel Xeon), summing to 23 s.", "VASP, PBEsol relaxation, 3 runs (12 atoms): from 2.8 min (8 k-points, 8 steps) to 2.9 min (16 k-points, 7 steps) on 16 vCPUs, summing to 8.6 min.", "VASP, PBEsol single point with band energies (12 atoms, 36 k-points, bands at 182 k-points): 4.3 min on 16 vCPUs (Intel Xeon).", "Together these used 3.8 vCPU-hours."]}}